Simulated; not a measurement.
{"property": "core-level binding energies and their shifts (XPS)", "surface": "bare Cu(111)", "species": "HNO3 (nitric acid), after a reaction on the surface. It is split into NO2 (bonded to the surface's Cu) and OH (bonded to the surface's Cu). Within the adsorbate 1 N–O bond opened.", "structure_from": "r²SCAN+rVV10 in our DFT code relaxed it, after a search with a learned potential. That search was for the whole adsorbate and met this product on the way, so other products may lie lower, and the barrier to it wasn't calculated. In that functional it lies at -2.71 eV from the clean slab and the free adsorbate.", "series": ["Core levels of the products of the adsorption of HNO3 on the metals, nitrides and oxides that meet in selective deposition, changing the surface"], "slab": "The slab was cut from the bulk crystal, with 4 atomic layers. The lowest 2 are held at the bulk's places. Here its cell has 64 Cu, 3 O, N and H in all, on 0.88 nm², which makes 1.14 of the added species per nm².", "definition": "A binding energy is the energy that takes one electron out of that atom's core shell, with the other electrons relaxed and the nuclei held, as in the main line of an X-ray photoelectron spectrum (XPS). It counts from the Fermi level. For a shift from a gas, the clean face's work function is added. A shift is this line less the other, so that a positive one is a higher binding energy. Its initial-state part is the change in the depth of the shell's Kohn–Sham level without a hole, and its final-state part is the rest, which is negative where the hole is better screened. Satellites, multiplets and vibrations are left out.", "method": "Plane-wave PAW DFT in VASP 6.6.1, in r²SCAN, RPBE and PBEsol, all on that one structure, with a cutoff of 450 eV, real-space projectors, Gaussian smearing of 0.15 eV, a shifted 4×4 mesh, and the Coulomb kernel cut off across the vacuum. The PAW files are Cu, O, N_GW and H. Each energy is the difference of two self-consistent total energies, with and without the hole (ΔSCF). The hole is spherical and has no spin, and the rest of the core is frozen. The runs have no spin. The electron goes to the Fermi level. Our own classical correction, for a charge and its mirror image with the calculated dipole, takes out the repulsion of the hole's periodic images. Charges are Bader's, from critic2, and count the hole's own. They're only a rough guide to a shift, since a hole makes its atom's basin swell, and the border between two atoms of one element moves easily. So a species' gain of Bader electrons overstates what the hole draws from the slab, most of all where its atom is bonded to the surface. A bond here is a distance within about 0.4 Å of the sum of two covalent radii.", "scale": "The calculation gives only differences, so each functional is made to match one measured line of each element, which no shift depends on: O 1s at 539.9 eV in H2O gas (as given by Ozaki et al., 2016); N 1s at 405.52 eV in NH3 gas (as given by Jana and Herbert, 2023); Cu 2p3/2 at 932.7 eV from the Fermi level in copper (as given by the X-Ray Data Booklet).", "known_errors": "Our lab check was on faces of metals, clean and with atoms or small molecules. r²SCAN missed 19 measured shifts of the substrate's own top atoms by 0.07 eV on average, or 20% of their mean size (RPBE by 0.06 eV and PBEsol by 0.06 eV), and by 0.1 at most, and had the right sign in 15 of the 15 of 0.2 eV or more. It missed 34 binding energies by 0.20 eV on average, or 0.05% (RPBE by 0.26 eV and PBEsol by 0.27 eV), and by 0.7 at most. In a change of those from one species or surface to another it missed by 0.29 eV, or 23% of the changes' mean size. That met our own marks. On the molecules by which we chose the PAW files, r²SCAN's shifts differed on average from those of all-electron PySCF, whose whole core relaxes, by 0.03 eV for O (2%; 8 molecules; 0.05 eV in the final-state part alone), 0.04 eV for N (1%; 8 molecules; 0.02 eV in the final-state part alone) and 0.09 eV for Cu (16%; 3 molecules; 0.10 eV in the final-state part alone). In tests on Al, Cu or Ru, a line moved by 0.02 eV on average and 0.07 at most with the holes twice as far apart, at the same coverage (6 holes, in PBEsol); by 0.01 eV on average and 0.02 at most with a finer k-mesh (6 holes, in PBEsol); by 0.04 eV on average and 0.14 at most with a cutoff of 600 eV and exact projectors (6 holes, in r²SCAN). At the top of a tall species the holes' distance moved one by 0.11 eV. No thicker slab of a metal was tested. No shift of a surface species from a free molecule was checked against measurements, and such a one also has the error of the face's vacuum level. The lines are for this coverage, and include the field of the species in the other cells. In three PBEsol tests outside metals, a quarter of the coverage moved a line by 0.14 to 0.37 eV, or 14 to 27% of the species' change to the vacuum level. A line also depends on its structure: bonds 0.02 Å shorter moved one molecule's Hf 4f by 0.22 eV.", "substrate": {"about": "Its own lines are of a hole in a supercell of 64 atoms of the bulk crystal, at the slab's calculated lattice. The scales' crystals have lattices of their own, so even a pure metal's line can differ a little from the one that sets its scale.", "binding_energy_eV": {"Cu 2p3/2": {"r²SCAN": 932.8, "RPBE": 932.81, "PBEsol": 932.81}}, "clean_face's_work_function_eV": {"r²SCAN": 4.85, "RPBE": 4.61, "PBEsol": 4.92}, "work_function_with_the_species_in_r²SCAN_eV": 4.94}, "lines": [{"line": "O 1s", "atom": "O1", "which_is": "O in OH, bonded to H, and to 3 Cu of the surface", "atoms_like_it_with_itself": 1, "bond_lengths_ang": {"H": [0.96], "surface Cu": [2.0, 2.0, 2.01]}, "height_over_the_clean_face's_outermost_heavy_atom_ang": 1.3, "binding_energy_eV": {"r²SCAN": 531.03, "RPBE": 531.04, "PBEsol": 531.16}, "shifts": [{"from": "free HNO3's O bonded to H and N", "eV": {"r²SCAN": -5.29, "RPBE": -5.32, "PBEsol": -5.03}, "initial-state_part_in_r²SCAN_eV": -1.75, "final-state_part_in_r²SCAN_eV": -3.54}], "in_r²SCAN": {"bader_charge_without_and_with_the_hole_e": [-1.26, -0.86], "species'_gain_of_bader_electrons_with_the_hole": 0.49, "correction_for_the_hole's_images_already_included_eV": -0.01}}, {"line": "N 1s", "atom": "N2", "which_is": "N in NO2, bonded to 2 O", "atoms_like_it_with_itself": 1, "bond_lengths_ang": {"O": [1.25, 1.25]}, "height_over_the_clean_face's_outermost_heavy_atom_ang": 2.7, "binding_energy_eV": {"r²SCAN": 400.59, "RPBE": 400.5, "PBEsol": 400.65}, "shifts": [{"from": "free HNO3's N bonded to 3 O", "eV": {"r²SCAN": -8.97, "RPBE": -8.88, "PBEsol": -8.64}, "initial-state_part_in_r²SCAN_eV": -3.94, "final-state_part_in_r²SCAN_eV": -5.03}], "in_r²SCAN": {"bader_charge_without_and_with_the_hole_e": [0.62, 0.05], "species'_gain_of_bader_electrons_with_the_hole": 1.04, "correction_for_the_hole's_images_already_included_eV": 0.0}}, {"line": "O 1s", "atom": "O3", "which_is": "O in NO2, bonded to N, and to Cu of the surface", "atoms_like_it_with_itself": 2, "bond_lengths_ang": {"N": [1.25], "surface Cu": [2.0]}, "height_over_the_clean_face's_outermost_heavy_atom_ang": 2.0, "binding_energy_eV": {"r²SCAN": 531.57, "RPBE": 531.54, "PBEsol": 531.69}, "shifts": [{"from": "free HNO3's O bonded to N", "eV": {"r²SCAN": -4.15, "RPBE": -4.23, "PBEsol": -3.96}, "initial-state_part_in_r²SCAN_eV": -0.15, "final-state_part_in_r²SCAN_eV": -4.0}], "in_r²SCAN": {"bader_charge_without_and_with_the_hole_e": [-0.64, -0.48], "species'_gain_of_bader_electrons_with_the_hole": 0.74, "correction_for_the_hole's_images_already_included_eV": -0.01}}, {"line": "Cu 2p3/2", "atom": "Cu4", "which_is": "surface Cu bonded to 9 Cu, and to O of the species", "atoms_like_it_with_itself": 5, "bond_lengths_ang": {"Cu": "2.47 to 2.64", "species O": [2.0]}, "height_over_the_clean_face's_outermost_heavy_atom_ang": 0.0, "binding_energy_eV": {"r²SCAN": 932.37, "RPBE": 932.39, "PBEsol": 932.39}, "shifts": [{"from": "the substrate's own line", "eV": {"r²SCAN": -0.43, "RPBE": -0.42, "PBEsol": -0.42}, "initial-state_part_in_r²SCAN_eV": -0.46, "final-state_part_in_r²SCAN_eV": 0.03}], "in_r²SCAN": {"bader_charge_without_and_with_the_hole_e": [0.2, 0.69], "range_of_the_like_atoms'_initial-state_shifts_from_this_one_eV": [-0.07, 0.28], "correction_for_the_hole's_images_already_included_eV": 0.0}}], "agreement_of_the_functionals": {"shifts_whose_sign_they_agree_on": 4, "shifts_whose_sign_they_disagree_on": 0, "their_mean_span": "0.22 eV, or 5% of the shifts' mean size"}, "clean_face's_top_atoms'_binding_energies_in_r²SCAN_eV": ["Cu bonded to 9 Cu, 0.0 Å deep: 932.48", "Cu bonded to 12 Cu, 2.0 Å deep: 932.77"], "structure": {"about": "In Å, with z along the outward normal. The atoms with lines are numbered, and the rest of the species and the slab's nearest atoms follow.", "cell_ang": [[10.07, 0.0, 0.0], [-5.035, 8.721, 0.0], [0.0, 0.0, 19.0]], "atoms": ["O1 0.00 0.00 0.00", "N2 -1.24 -2.88 1.36", "O3 -0.17 -2.95 0.71", "Cu4 1.32 -0.73 -1.31", "O -2.31 -2.84 0.72", "H 0.00 -0.07 0.96", "Cu -2.53 -2.91 -1.26", "Cu 0.00 -2.95 -1.28", "Cu -1.32 -0.71 -1.33", "Cu 0.00 1.54 -1.29", "Cu 3.79 -0.72 -1.37", "Cu 2.51 -0.01 -3.38", "Cu 1.24 -2.17 -3.35", "Cu 2.54 -2.91 -1.38", "Cu 2.55 1.48 -1.39", "Cu 0.00 0.00 -3.37", "Cu 3.77 3.61 -1.39", "Cu 2.48 -7.23 -1.39", "Cu 1.27 -5.10 -1.38", "Cu 6.26 -0.70 -1.38", "Cu 1.25 3.65 -1.38", "Cu 5.02 -2.90 -1.37", "Cu 3.78 -2.18 -3.40", "Cu 1.25 2.18 -3.38", "Cu -1.26 -2.17 -3.34"]}, "run_times": ["the ground state of a slab in VASP, in PBEsol and then RPBE and then r²SCAN (69 atoms): 2,231 s on 16 vCPUs (Intel Xeon).", "a core hole of a slab in VASP, in PBEsol and then RPBE and then r²SCAN, 4 runs (69 atoms): 1,759 to 1,913 s each on 16 vCPUs (AMD EPYC, Intel Xeon)."]}